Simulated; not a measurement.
{"formula": "LaSe2F", "space_group": "Cm", "property": "effective masses", "method": {"name": "r²SCAN without spin–orbit coupling or phonons, as the bare bands' conductivity masses, averaged over each edge's carriers at 300 K", "program": "The DFT code and BoltzTraP2 26.3.1"}, "notes": ["A carrier's mass is the harmonic mean over directions.", "The distance to the next band is the least at one k-point, among the states within 0.1 eV of the edge.", "Coordinates of k are in the reciprocal axes of the conventional cell."], "caution": "Some of these results are doubtful; see the notes after them.", "structure": {"cell": {"a": 10.727, "b": 4.204, "c": 8.986, "beta": 114.88}, "sites": [["La", "2a", 0, 0, 0], ["La", "2a", 0.408, 0, 0.5745], ["Se", "2a", 0.1326, 0, 0.6131], ["Se", "2a", 0.2567, 0, 0.9073], ["Se", "2a", 0.4883, 0, 0.2603], ["Se", "2a", 0.7186, 0, 0.2818], ["F", "2a", 0.524, 0, 0.8715], ["F", "2a", 0.8872, 0, 0.7024]], "relaxed_in": "r²SCAN", "starting_structure": "a calculated one from the Alexandria database"}, "values": {"electron_mass_mₑ": 0.41, "electron_masses_by_direction_mₑ": {"at 11° from a": 0.21, "along b": 0.58, "at 11° from the normal to the ab plane": 1.1}, "electron_density_of_states_mass_mₑ": 0.47, "effective_density_of_conduction_states_at_300_K_per_cm3": 8e+18, "conduction_bottom_at": "zone-boundary point k = (1, 0, 0)", "distance_to_the_next_conduction_band_eV": 1.39, "hole_mass_mₑ": 0.69, "hole_masses_by_direction_mₑ": {"along b": 0.45, "at 15° from the normal to the bc plane": 0.57, "at 15° from c": 2.8}, "hole_density_of_states_mass_mₑ": 0.87, "effective_density_of_valence_states_at_300_K_per_cm3": 2e+19, "valence_top_at": "zone-boundary point k = (1, 0, −0.5)", "distance_to_the_next_valence_band_eV": 0.62}, "ground_state": {"method": "r²SCAN", "program": "dft", "energy_above_hull_meV_per_atom": 79, "magnetic_order": "none"}, "notes_on_the_results": {"notes": ["The gap of these bands, 0.38 eV, is well under HSE06's with spin–orbit coupling, 0.87, so a light band's mass is probably too light.", "The remaining notes are on the crystal's structure and ground state.", "In r²SCAN, a gap as narrow as this crystal's is often half the real one, or less."], "on_the_method": {"known_error": "These bands' gap is far from HSE06's, which our tests don't cover, and a light band's mass can then be off by a factor of two or more."}}, "run_times": {"this_property": ["r²SCAN single point with band energies (8 atoms, 120 k-points, bands at 85 k-points): 15 s on 4 vCPUs (AMD EPYC).", "r²SCAN single point with band energies, 4 runs (8 atoms, 120 k-points): from 14 s (bands at 185 k-points) to 24 s (bands at 320 k-points) on 16 vCPUs (Intel Xeon), summing to 82 s.", "BoltzTraP2, band interpolation and Boltzmann transport (8 atoms, 3 bands, 495 irreducible k-points): 4 s on 4 vCPUs (Intel Xeon).", "Together these used 23 vCPU-minutes."]}}